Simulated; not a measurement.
{"formula": "FeAu2ScO6", "space_group": "C2/c", "property": "Bader charges", "method": {"name": "r²SCAN+U (U = 2.5 eV on Fe), with Bader's analysis of the density", "program": "our DFT code", "known_error": "In our tests on over 100 crystals, our DFT code's and VASP's mean charges of an element differed by 0.01 e in the median, and by about 0.3 e at most, in perchlorates, where our DFT code's match a calculation with all the electrons."}, "notes": ["Sites are numbered by element in the order of the structure's list, and are given only where an element's atoms differ by 0.05 e or more.", "A Bader charge is not an oxidation state: in a salt it's usually smaller, and in an alloy it also counts how the atoms share the space.", "Our own script averages the atoms' charges, and gives any maximum of the density on a bond between two like atoms of a non-metal or metalloid to those atoms.", "The values leave out spin–orbit coupling.", "The remaining notes are on the crystal's structure and ground state.", "In our tests on oxides, the gap in r²SCAN with a U missed measured ones by 0.5 eV on average, and was about as often too wide as too narrow.", "r²SCAN+U can choose the wrong magnetic order, or give one to a crystal that really has none."], "structure": {"cell": {"a": 11.655, "b": 7.42, "c": 5.869, "beta": 104.79}, "sites": [["Fe", "4e", 0, 0.1897, 0.25], ["Au", "8f", 0.243, 0.1354, 0.7395], ["Sc", "4e", 0, 0.6251, 0.25], ["O", "8f", 0.0743, 0.1859, 0.585], ["O", "8f", 0.0869, 0.413, 0.1261], ["O", "8f", 0.1776, 0.1169, 0.2182]], "relaxed_in": "r²SCAN+U (U = 2.5 eV on Fe)", "starting_structure": "a calculated one from the Alexandria database"}, "values": {"mean_charges_e": {"Fe": 1.92, "Au": 1.19, "Sc": 2.13, "O": -1.07}, "charges_of_unlike_sites_e": {"O1": -1.12, "O2": -1.15, "O3": -0.93}, "mean_basin_volumes_Å3": {"Fe": 8.8, "Au": 16.8, "Sc": 8.5, "O": 12.0}}, "ground_state": {"method": "r²SCAN+U", "program": "our DFT code", "energy_above_hull_meV_per_atom": 133, "magnetic_order": "antiferromagnetic"}, "run_times": {"this_property": ["Our DFT code, r²SCAN+U single point with Bader charges (20 atoms, 168 k-points, spin-polarised): 70 s on 16 vCPUs (AMD EPYC)."]}}